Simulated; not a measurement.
{"title": "H(g) + Cl* → HCl(g), at a surface Si atom on Cl-covered Si(111)", "sort": "abstraction by a radical", "process": "epitaxy on Si from the vapour, or its doping, pretreatment or contamination", "equation": "H(g) + Cl* → HCl(g)", "surface": "Cl-covered Si(111): unreconstructed. Each dangling bond bears Cl. The site is a surface Si atom. In the equation, * marks a group on the surface.", "molecules": ["atomic hydrogen"], "series": [{"series": "abstraction by a radical, as the face changes (reaction: H(g) + Cl* → HCl(g); crystal: Si; cover of the other sites: Cl)", "what_changes": "the face", "here": "(111), at a surface Si atom"}, {"series": "abstraction by a radical, as the reaction changes (crystal: Si; face: (111); cover of the other sites: Cl; at a surface Si atom)", "what_changes": "the reaction", "here": "H(g) + Cl* → HCl(g)"}, {"series": "abstraction by a radical, as the crystal changes (reaction: H(g) + Cl* → HCl(g); face: (111); cover of the other sites: Cl)", "what_changes": "the crystal", "here": "Si, at a surface Si atom"}], "method": {"slab": "The slab has 8 atomic layers, and was built at the bulk's r²SCAN+rVV10 lattice constants. Its lowest two layers are held, as is the underside's ending of H. The top's reconstruction and cover were chosen, and weren't tested against others. For this record DFT relaxed all but the 27 held atoms of the slab's 90 (Si₇₂H₉Cl₉), in a periodic cell of 11.53 by 11.53 Å at 120° (1.15 nm²) that is 27.5 Å high.", "dft": "Plane-wave PAW DFT in our DFT code, with a cutoff of 510 eV (around which the plane waves fade out), a 2×2 mesh of k-points shifted from Γ by 0.5 and 0.5 of a step, Gaussian smearing of 0.02 eV and a dipole correction. Each gas is one molecule in a box, at the same cutoff. Structures were converged on r²SCAN+rVV10's own forces, to 0.03 eV/Å unless a doubt says otherwise, by our optimiser, in which a learned potential only chooses the next point. Each energy is then a single point with a search for lower electronic states, magnetic ones included. The values in HSE06-D3(BJ), rev-vdW-DF2 and RPBE are such single points on r²SCAN+rVV10's structures, and not those methods' own minima or saddles. RPBE has no dispersion term, so can put a state that dispersion binds, as it does a large adsorbed molecule, far too high. The values on a finer k-mesh are single points on the same structures. VASP 6.6.1 repeated r²SCAN+rVV10's single points, with its own PAW datasets and a cutoff of 600 eV.", "search": "Paths were searched with the potential PET-MAD (PET-MAD-S 1.6, learned from r²SCAN without spin), with D3(BJ) added. From 1 choice of reacting atoms it relaxed 112 poses with the bonds half made, tried to climb from 17 of them to saddles, and drove the bonds from 10 other starts, and found 10 paths, repeats included. 2 of the lowest paths were then tried in DFT. The record gives one that runs downhill from the gas if there is one, and otherwise the lowest, preferring those without side reactions. Each saddle has a negative curvature in DFT, and was followed down on both sides. A lower path, or another reaction altogether, may exist. Any barrier between the gas and the path's start wasn't searched for in DFT.", "clusters": "A value “on a cluster” is the slab's in HSE06-D3(BJ), plus the named method's less HSE06-D3(BJ)'s on H10ClSi4, which is cut from each structure around the reacting atoms, with H on its 9 cut bonds. A gas is its own cluster. Those runs are our DFT code's, all-electron and scalar-relativistic, with the functionals in x2c-TZVPPall with added diffuse functions, and with no counterpoise correction. CCSD(T) is on restricted Hartree–Fock orbitals, with a frozen core and frozen natural orbitals, in x2c-TZVPPall, and MP2 adds the step to x2c-QZVPPall with diffuse functions, without extrapolating. Whatever the cluster leaves out, such as most of a molecule's binding by dispersion, stays the hybrid's. As a test of the cut, the change from r²SCAN+rVV10 to HSE06-D3(BJ) in the barrier differs by 0.01 eV between cluster and slab, or 3% of that value.", "zero_point_terms": "They are harmonic, from the vibrations of 6 atoms at and around the reacting bonds, with all the others held. Each is for r²SCAN+rVV10's own states, and needn't suit a method whose value is between others.", "warnings": "The optimiser's points go through the program's interface for dynamics, which can warn of a trajectory's energy whenever the search jumps to an unrelated structure. A real change of electronic state at a given structure shows against its single point, and is then listed as a doubt."}, "known_errors": ["This sort of step missed our check against measurements. Against 3 measured activation energies for an H atom to take hydrogen from silicon or diamond, with zero-point terms added and the lowest of our mechanisms for each, r²SCAN+rVV10 was off by 0.15 eV on average (131% of their mean size), and too low in each. Most of that error is diamond's, as silicon has almost no barrier.", "In 94 random steps of this kind, a second search with two to four times the tries found a path more than 0.1 eV lower, or one with no barrier, in 6, where barriers averaged 1.0 eV. Six slower ones hadn't ended, and neither search can find a mechanism that wasn't among its routes.", "On our structures, mostly of non-metals, VASP's single points repeated 133 of r²SCAN+rVV10's barriers to 0.008 eV on average (1% of their mean size), and 159 reaction energies to 0.012 eV (1%). A finer k-mesh moved such values by under 0.01 eV on average (under 1%), and by 0.17 eV at most.", "Energies are electronic ones, extrapolated to no smearing, with no zero-point, thermal or entropy terms and no spin–orbit coupling. They hold for this slab and coverage, and the slab's size wasn't varied for this case."], "reacting_bonds": {"site_and_mechanism": "the radical bonds to the Cl atom", "bonds_to_form": ["H91–Cl89"], "bonds_to_break": ["Si5–Cl89"]}, "outcome": "One saddle was found on the path.", "values": [{"quantity": "barrier", "definition": "The energy of the saddle less that of intermediate 1.", "eV": {"r²SCAN+rVV10": 0.23, "CCSD(T) on a cluster": 0.51, "HSE06-D3(BJ)": 0.35, "rev-vdW-DF2": 0.13, "RPBE": 0.2, "ωB97M-V on a cluster": 0.51, "r²SCAN+rVV10 on a finer k-mesh": 0.23, "r²SCAN+rVV10 in VASP": 0.23}, "agreement": "The slab's 3 methods with dispersion span 0.22 eV, or 96% of r²SCAN+rVV10's value.", "zero_point_term_to_add_eV": {"r²SCAN+rVV10": -0.01}}, {"quantity": "saddle's energy from the gas", "definition": "The energy of the saddle less that of the reactants apart. It's negative where the saddle lies below the gas's level.", "eV": {"r²SCAN+rVV10": 0.17, "CCSD(T) on a cluster": 0.49, "HSE06-D3(BJ)": 0.33, "rev-vdW-DF2": 0.07, "RPBE": 0.25, "ωB97M-V on a cluster": 0.52, "r²SCAN+rVV10 on a finer k-mesh": 0.17, "r²SCAN+rVV10 in VASP": 0.18}, "agreement": "The slab's 3 methods with dispersion agree on the sign, and span 0.26 eV, or 153% of r²SCAN+rVV10's value. RPBE, without dispersion, has the same sign as r²SCAN+rVV10.", "zero_point_term_to_add_eV": {"r²SCAN+rVV10": 0.02}}, {"quantity": "reverse barrier", "definition": "The energy of the saddle less that of the path's end.", "eV": {"r²SCAN+rVV10": 0.82, "CCSD(T) on a cluster": 1.14, "HSE06-D3(BJ)": 0.98, "rev-vdW-DF2": 0.84, "RPBE": 1.01, "ωB97M-V on a cluster": 1.12, "r²SCAN+rVV10 on a finer k-mesh": 0.82, "r²SCAN+rVV10 in VASP": 0.82}, "agreement": "The slab's 3 methods with dispersion span 0.16 eV, or 20% of r²SCAN+rVV10's value.", "zero_point_term_to_add_eV": {"r²SCAN+rVV10": -0.15}}, {"quantity": "largest rise", "definition": "Each method's own largest rise from one state to a later one, between the reactants and the products, among the states that it calculated. In r²SCAN+rVV10 it's from the path's end to the products apart.", "eV": {"r²SCAN+rVV10": 0.25, "CCSD(T) on a cluster": 0.51, "HSE06-D3(BJ)": 0.35, "rev-vdW-DF2": 0.26, "RPBE": 0.25, "ωB97M-V on a cluster": 0.52, "r²SCAN+rVV10 on a finer k-mesh": 0.25, "r²SCAN+rVV10 in VASP": 0.25}, "agreement": "The slab's 3 methods with dispersion span 0.10 eV, or 40% of r²SCAN+rVV10's value.", "zero_point_term_to_add_eV": {"r²SCAN+rVV10": -0.03}}, {"quantity": "adsorption energy", "definition": "The energy of intermediate 1 less that of the reactants apart. It's negative where the gas binds, before it reacts. Only places near the reacting sites were searched.", "eV": {"r²SCAN+rVV10": -0.05, "CCSD(T) on a cluster": -0.02, "HSE06-D3(BJ)": -0.02, "rev-vdW-DF2": -0.06, "RPBE": 0.05, "ωB97M-V on a cluster": 0.01, "r²SCAN+rVV10 on a finer k-mesh": -0.05, "r²SCAN+rVV10 in VASP": -0.06}, "agreement": "The slab's 3 methods with dispersion agree on the sign, and span 0.04 eV. RPBE, without dispersion, has the opposite sign to r²SCAN+rVV10.", "zero_point_term_to_add_eV": {"r²SCAN+rVV10": 0.02}}, {"quantity": "reaction energy", "definition": "The energy of the products apart less that of the reactants apart. It's negative where the step releases energy. The surface after was relaxed from this path's end, and may not be in its lowest form.", "eV": {"r²SCAN+rVV10": -0.4, "CCSD(T) on a cluster": -0.41, "HSE06-D3(BJ)": -0.37, "rev-vdW-DF2": -0.52, "RPBE": -0.83, "ωB97M-V on a cluster": -0.33, "r²SCAN+rVV10 on a finer k-mesh": -0.4, "r²SCAN+rVV10 in VASP": -0.39}, "agreement": "The slab's 3 methods with dispersion agree on the sign, and span 0.15 eV, or 38% of r²SCAN+rVV10's value. RPBE, without dispersion, has the same sign as r²SCAN+rVV10.", "zero_point_term_to_add_eV": {"r²SCAN+rVV10": 0.14}}, {"quantity": "reaction energy before anything leaves", "definition": "The energy of the path's end less that of the reactants apart.", "eV": {"r²SCAN+rVV10": -0.65, "CCSD(T) on a cluster": -0.64, "HSE06-D3(BJ)": -0.65, "rev-vdW-DF2": -0.78, "RPBE": -0.76, "ωB97M-V on a cluster": -0.59, "r²SCAN+rVV10 on a finer k-mesh": -0.65, "r²SCAN+rVV10 in VASP": -0.65}, "agreement": "The slab's 3 methods with dispersion agree on the sign, and span 0.13 eV, or 20% of r²SCAN+rVV10's value. RPBE, without dispersion, has the same sign as r²SCAN+rVV10.", "zero_point_term_to_add_eV": {"r²SCAN+rVV10": 0.17}}, {"quantity": "desorption energy of what leaves", "definition": "The energy of the products apart less that of the path's end. It includes the surface's relaxation afterwards, and no barrier to it was searched for.", "eV": {"r²SCAN+rVV10": 0.25, "CCSD(T) on a cluster": 0.24, "HSE06-D3(BJ)": 0.29, "rev-vdW-DF2": 0.26, "RPBE": -0.07, "ωB97M-V on a cluster": 0.27, "r²SCAN+rVV10 on a finer k-mesh": 0.25, "r²SCAN+rVV10 in VASP": 0.25}, "agreement": "The slab's 3 methods with dispersion agree on the sign, and span 0.04 eV, or 16% of r²SCAN+rVV10's value. RPBE, without dispersion, has the opposite sign to r²SCAN+rVV10.", "zero_point_term_to_add_eV": {"r²SCAN+rVV10": -0.03}}], "rate_constants": {"about": "log₁₀ of rates in s⁻¹ over one saddle at one site, by harmonic transition-state theory. Each takes its method's energies, and r²SCAN+rVV10's quantum vibrations of the atoms that the zero-point terms cover, with those under 50 cm⁻¹ raised to that. The spread is that of the methods with dispersion. It isn't the whole error, since tunnelling, other paths, anharmonic motion and the other atoms' entropy are left out. None is given where a barrier is too low for the theory, or from a molecule that the method binds by under 3kT. They haven't been checked against measurements, and aren't rates of growth or etching.", "tables": [{"of": "From the gas over the saddle. It's for a free site and an ideal gas at 1 Torr, and holds while adsorbed molecules mostly desorb again. None is given where they would mostly fill the site.", "rates": [{"celsius": 400, "log10_per_second": {"r²SCAN+rVV10": 4.7, "CCSD(T) on a cluster": 2.3, "HSE06-D3(BJ)": 3.5, "rev-vdW-DF2": 5.5, "RPBE": 4.2, "ωB97M-V on a cluster": 2.1}, "spread_in_decades": 3.4}, {"celsius": 600, "log10_per_second": {"r²SCAN+rVV10": 5.1, "CCSD(T) on a cluster": 3.2, "HSE06-D3(BJ)": 4.2, "rev-vdW-DF2": null, "RPBE": 4.6, "ωB97M-V on a cluster": 3.1}}, {"celsius": 800, "log10_per_second": {"r²SCAN+rVV10": 5.3, "CCSD(T) on a cluster": 3.8, "HSE06-D3(BJ)": 4.6, "rev-vdW-DF2": null, "RPBE": 4.9, "ωB97M-V on a cluster": 3.7}}, {"celsius": 1000, "log10_per_second": {"r²SCAN+rVV10": 5.5, "CCSD(T) on a cluster": 4.2, "HSE06-D3(BJ)": 4.8, "rev-vdW-DF2": null, "RPBE": 5.2, "ωB97M-V on a cluster": 4.1}}]}, {"of": "Backwards from the path's end over the saddle. The molecule can desorb instead, so this doesn't rank gases by how readily they react.", "rates": [{"celsius": 400, "log10_per_second": {"r²SCAN+rVV10": 7.4, "CCSD(T) on a cluster": 5.1, "HSE06-D3(BJ)": 6.2, "rev-vdW-DF2": 7.2, "RPBE": null, "ωB97M-V on a cluster": 5.2}, "spread_in_decades": 2.3}, {"celsius": 600, "log10_per_second": {"r²SCAN+rVV10": null, "CCSD(T) on a cluster": null, "HSE06-D3(BJ)": 7.7, "rev-vdW-DF2": 8.5, "RPBE": null, "ωB97M-V on a cluster": 6.9}}]}]}, "notes": ["Where two minima follow each other on the path, the saddle between them wasn't located. They can differ in conformation or in bonding."], "states": {"about": "All of these are r²SCAN+rVV10's, unless a key names another method. An atom's number is its place in the cell, and a bonded neighbour is any atom within about 1.3 times the sum of the covalent radii, which at a saddle can be a mere contact. Energies count from the surface before the step, with any arriving gas far away. An imaginary wavenumber is from DFT's curvature along a direction that the optimiser's model gave, so its size is a lower limit. Stiff vibrations are the harmonic ones above 1300 cm⁻¹, of the atoms around the reacting bonds alone. Bader's charges are left out where their basins were doubtful, and on a slab with covalent bonds between like atoms, where their signs can mislead. Löwdin's are on another scale, and are too positive by the electrons that their orbitals miss, as their mean shows. Atoms' moments are Hirshfeld's. A slab's gap and edges are those of the whole thin slab at its k-points, surface states and underside included, so they aren't the material's own. Those points omit Γ, so they can overstate even the slab's gap, and serve only to compare states. Where a molecule has no bound empty level, its LUMO is a state of its box. The dipole is the whole cell's, and is positive where its positive end is on top.", "in_order": [{"state": "the surface before the step", "is": "a minimum", "lengths_Å": {"Si5–Cl89": 2.06}, "bonded_neighbours_Å": {"Si5": "Cl89 2.06, Si14 2.35, Si18 2.35, Si17 2.35", "Cl89": "Si5 2.06"}, "loewdin_charges_e": {"Si5": 0.4, "Cl89": -0.2, "mean of all atoms": 0.04}, "gap_eV": {"r²SCAN+rVV10": 1.18, "HSE06-D3(BJ)": 1.61}, "band_edges_from_the_vacuum_eV": {"r²SCAN+rVV10": {"highest_filled": -6.02, "lowest_empty": -4.83}, "HSE06-D3(BJ)": {"highest_filled": -6.34, "lowest_empty": -4.73}}, "dipole_e_Å": -0.7}, {"state": "the arriving gas", "is": "an atom of H", "bonded_neighbours_Å": {"H91": "none"}, "loewdin_charges_e": {"H91": 0.0, "mean of all atoms": 0.0}, "moments_muB": {"molecule": 1.0, "H91": 1.0}}, {"state": "the path's start", "is": "a minimum", "energy_eV": -0.05, "lengths_Å": {"H91–Cl89": 3.09, "Si5–Cl89": 2.06}}, {"state": "intermediate 1", "is": "a minimum", "energy_eV": -0.05, "lengths_Å": {"H91–Cl89": 3.09, "Si5–Cl89": 2.06}, "bonded_neighbours_Å": {"Si5": "Cl89 2.06, Si14 2.35, Si18 2.35, Si17 2.35", "Cl89": "Si5 2.06", "H91": "none"}, "loewdin_charges_e": {"Si5": 0.4, "Cl89": -0.19, "H91": -0.01, "mean of all atoms": 0.04}, "moments_muB": {"cell": 1.0, "H91": 0.92}, "gap_eV": {"r²SCAN+rVV10": 1.18, "HSE06-D3(BJ)": 1.61}, "dipole_e_Å": -0.72}, {"state": "the saddle", "is": "a saddle", "energy_eV": 0.17, "lengths_Å": {"H91–Cl89": 1.69, "Si5–Cl89": 2.21}, "angles_deg": {"Si5–Cl89–H91": 178}, "imaginary_wavenumber_per_cm": 682, "bonded_neighbours_Å": {"Si5": "Cl89 2.21, Si18 2.34, Si14 2.34, Si17 2.34", "Cl89": "H91 1.69, Si5 2.21", "H91": "Cl89 1.69"}, "loewdin_charges_e": {"Si5": 0.28, "Cl89": -0.15, "H91": 0.06, "mean of all atoms": 0.04}, "moments_muB": {"cell": 1.0, "H91": 0.53, "Si5": 0.18, "Cl89": 0.15}, "gap_eV": {"r²SCAN+rVV10": 1.19, "HSE06-D3(BJ)": 1.61}, "dipole_e_Å": -0.67}, {"state": "the path's end", "is": "a minimum", "energy_eV": -0.65, "lengths_Å": {"H91–Cl89": 1.29, "Si5–Cl89": 3.44}, "stiff_vibrations_per_cm": [2847], "bonded_neighbours_Å": {"Si5": "Si18 2.33, Si14 2.33, Si17 2.33", "Cl89": "H91 1.29", "H91": "Cl89 1.29"}, "loewdin_charges_e": {"Si5": 0.07, "Cl89": -0.17, "H91": 0.26, "mean of all atoms": 0.04}, "moments_muB": {"cell": 1.0, "Si5": 0.55}, "gap_eV": {"r²SCAN+rVV10": 1.04, "HSE06-D3(BJ)": 1.39}, "dipole_e_Å": -0.69}, {"state": "the surface after the step", "is": "a minimum", "bonded_neighbours_Å": {"Si5": "Si14 2.33, Si18 2.33, Si17 2.33"}, "loewdin_charges_e": {"Si5": 0.07, "mean of all atoms": 0.04}, "moments_muB": {"cell": 1.0, "Si5": 0.6}, "gap_eV": {"r²SCAN+rVV10": 1.09, "HSE06-D3(BJ)": 1.5}, "band_edges_from_the_vacuum_eV": {"r²SCAN+rVV10": {"highest_filled": -5.98, "lowest_empty": -4.89}, "HSE06-D3(BJ)": {"highest_filled": -6.3, "lowest_empty": -4.8}}, "dipole_e_Å": -0.67}, {"state": "the leaving gas", "is": "a molecule of HCl", "lengths_Å": {"H91–Cl89": 1.28}, "stiff_vibrations_per_cm": [2975], "bonded_neighbours_Å": {"Cl89": "H91 1.28", "H91": "Cl89 1.28"}, "loewdin_charges_e": {"Cl89": -0.19, "H91": 0.28, "mean of all atoms": 0.05}, "homo_lumo_gap_eV": {"r²SCAN+rVV10": 7.77, "HSE06-D3(BJ)": 8.29}}]}, "structures": {"about": "Positions in Å of the reacting groups and the atoms that hold them, with the vacuum along +z. The slab is periodic in its plane, so two bonded atoms may be printed a cell apart. The minima and saddles are r²SCAN+rVV10's.", "the path's start": "Si5 1.92 5.54 17.68; Si14 1.92 3.33 16.90; Si17 0.00 6.66 16.90; Si18 3.84 6.65 16.90; Cl89 1.92 5.54 19.74; H91 2.97 7.22 22.11", "the saddle": "Si5 1.92 5.55 17.65; Si14 1.92 3.33 16.90; Si17 0.00 6.66 16.90; Si18 3.85 6.66 16.90; Cl89 1.91 5.54 19.86; H91 1.85 5.52 21.55", "the path's end": "Si5 1.92 5.55 17.63; Si14 1.92 3.34 16.90; Si17 0.00 6.65 16.91; Si18 3.84 6.65 16.90; Cl89 2.07 5.32 21.07; H91 2.72 4.26 20.73"}, "run_times": ["relaxations with the learned potential PET-MAD and D3(BJ) (90 atoms): 23 s on 8 vCPUs (AMD EPYC).", "search for the step's paths with the learned potential PET-MAD and D3(BJ) (91 atoms): 926 s on 16 vCPUs (AMD EPYC).", "r²SCAN+rVV10 relaxation in our DFT code, with the learned potential PET-MAD choosing the steps, 2 runs (89 to 90 atoms): 55 to 177 s each on 16 vCPUs (AMD EPYC).", "r²SCAN+rVV10 single point in our DFT code, with a search for lower electronic states, 7 runs (89 to 91 atoms): 101 to 224 s each on 16 vCPUs (AMD EPYC, Intel Xeon).", "r²SCAN+rVV10 relaxation of a molecule in our DFT code, with the learned potential PET-MAD choosing the steps, 2 runs (1 to 2 atoms): 19 to 35 s each on 8 vCPUs (AMD EPYC, Intel Xeon).", "r²SCAN+rVV10 single point of a molecule in our DFT code, with a search for lower electronic states, 4 runs (1 to 2 atoms): 24 to 39 s each on 8 vCPUs (AMD EPYC, Intel Xeon).", "r²SCAN+rVV10 search for saddles and their ends in our DFT code, with the learned potential PET-MAD choosing the steps (91 atoms): 5,963 s on 16 vCPUs (AMD EPYC).", "rev-vdW-DF2 single point of a molecule in our DFT code, with a search for lower electronic states, 2 runs (1 to 2 atoms): 10 to 20 s each on 8 vCPUs (AMD EPYC, Intel Xeon).", "RPBE single point of a molecule in our DFT code, with a search for lower electronic states, 2 runs (1 to 2 atoms): 7 to 10 s each on 8 vCPUs (AMD EPYC, Intel Xeon).", "HSE06-D3(BJ) single point of a molecule in our DFT code, with a search for lower electronic states, 2 runs (1 to 2 atoms): 8 to 20 s each on 8 vCPUs (AMD EPYC, Intel Xeon).", "rev-vdW-DF2 single point in our DFT code, with a search for lower electronic states (90 atoms): 52 s on 16 vCPUs (AMD EPYC).", "RPBE single point in our DFT code, with a search for lower electronic states (90 atoms): 54 s on 16 vCPUs (AMD EPYC).", "HSE06-D3(BJ) single point in our DFT code, with a search for lower electronic states (90 atoms): 16 s on one H200.", "rev-vdW-DF2 single points on 4 structures in our DFT code, with a search for lower electronic states (91 atoms): 404 s on 16 vCPUs (Intel Xeon).", "RPBE single points on 4 structures in our DFT code, with a search for lower electronic states (91 atoms): 319 s on 16 vCPUs (AMD EPYC).", "HSE06-D3(BJ) single points on 4 structures in our DFT code, with a search for lower electronic states (91 atoms): 63 s on one H200.", "r²SCAN+rVV10 single points on 4 structures in our DFT code, with a search for lower electronic states (91 atoms): 1,535 s on 16 vCPUs (AMD EPYC).", "r²SCAN+rVV10 force constants by finite differences in our DFT code, 5 runs (89 to 91 atoms): 341 to 965 s each on 16 vCPUs (AMD EPYC, Intel Xeon).", "r²SCAN+rVV10 force constants by finite differences in our DFT code, 2 runs (1 to 2 atoms): 24 to 42 s each on 8 vCPUs (AMD EPYC, Intel Xeon).", "single points of a molecule or a capped cluster in HSE06-D3(BJ), ωB97M-V, r²SCAN+rVV10, in a triple-zeta basis, in our DFT code, 7 runs (1 to 15 atoms): 3 to 22 s each on 8 vCPUs (AMD EPYC, Intel Xeon).", "CCSD(T) of a molecule or a capped cluster in a triple-zeta basis, with MP2 in a quadruple-zeta one, in our DFT code, 7 runs (1 to 15 atoms): 2 to 290 s each on 8 vCPUs (AMD EPYC)."]}